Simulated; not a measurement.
{"material": "amorphous Ge₃₅Sb₃₂Te₃₃", "nominal_atomic_percent": {"Ge": 35.0, "Sb": 32.0, "Te": 33.0}, "how_its_cells_were_made": "A learned potential (a NEP) cooled 6 melts of about 100 atoms (starting temperature 1200 K) at 0.7 K/ps, under 0.3 GPa, and another, PET-MAD, annealed them. VASP, in r²SCAN+rVV10 without spin, then relaxed each glass's atoms and volume at 0 K. The melts were cooled under a load, which was chosen to bring six trial glasses near their measured densities. So fast a quench leaves more disorder than a real glass has, and the composition may really crystallise or unmix.", "cells": 6, "density": {"method": "The volume that VASP's r²SCAN+rVV10 gave after the learned potential's quench.", "known_error": "It was about 4% under the measured density in 32 chalcogenide glasses and films.", "g_per_cm3": 5.73}, "thermal_conductivity": {"method": "Calculated by the harmonic theory of Allen and Feldman, in r²SCAN+rVV10 without spin, by our plane-wave PAW DFT code. That relaxed each cell's atoms again at its volume, to 0.003 eV/Å, and found its force constants by perturbation theory, at 300 eV and Γ. They were interpolated to 4×4×4 wavevectors. The long-ranged forces of the Born charges are left out in every cell, where the filled and empty levels at that k-point, which may be a defect's, lie within 0.5 eV, and the levels there are smeared by 0.05 eV. A mode's diffusivity sums its couplings to the others by the heat flux, and we gave that sum's delta function a Gaussian's standard deviation of 0.32 to 0.34 meV, which is four spacings of the lower half of the modes. The modes have Bose–Einstein statistics, and the structure is frozen at every temperature. Anharmonicity, the long free paths of sound waves, any electrons' heat and a film's interfaces are left out.", "known_error": "It usually reads low, and it failed its check on changes. For about 35 chalcogenide glasses and films at room temperature, it gave a median of about 0.75 of the measured value, and 0.6 to 1.15 for eight in ten. Most bulk selenides read about 0.7, as did Ge₂Sb₂Te₅, the best-measured film, while one laboratory's films and two Te-rich glasses mostly read high. It followed the changes among bulk Ge–Ga–Se glasses, but among like tellurides it did worse than assuming none. Other temperatures are unchecked, and many such glasses soften or crystallise below 600 K.", "numerical_tests": "In tests on about ten chalcogenide cells, another k-point moved the value at 300 K by up to 4%, and the recommended 500 eV by about 1% at most. Leaving out the Born charges' forces lowered it by 2 to 6%. VASP's force constants, with our own sum, gave 7% more in one cell. Twice the atoms moved GeSe₂'s by −1 ± 3%.", "cautions": ["Some of these results are doubtful; see the notes after them."], "at_300_k_w_per_m_k": 0.165, "its_standard_error_over_the_cells": 0.002, "by_cell_at_300_k_w_per_m_k": {"1": 0.163, "2": 0.17, "3": 0.166, "4": 0.167, "5": 0.158, "6": 0.167}, "thermal_diffusivity_at_300_k_mm2_per_s": 0.127, "by_temperature_w_per_m_k": {"100 K": 0.154, "150 K": 0.16, "200 K": 0.163, "250 K": 0.164, "300 K": 0.165, "400 K": 0.166, "500 K": 0.166, "600 K": 0.166}, "notes_on_the_results": {"cautions": ["In cells 3 and 6, some interpolated modes away from Γ are imaginary, and are left out."]}}, "minimum_thermal_conductivity": {"method": "Cahill and Pohl's formula, for comparison, with the speeds of sound from Voigt's averages of VASP's r²SCAN+rVV10 elastic constants. For those a learned potential proposed how the ions follow a strain.", "known_error": "It reads high. For about 35 chalcogenides, the value at 300 K was a median 1.3 times the measured one, and 1.1 to 2.1 for eight in ten. Such cells' Young's moduli average about 14% under the measured ones, so the speeds are probably a little low.", "longitudinal_and_transverse_speeds_km_per_s": [2.64, 1.47], "at_300_k_w_per_m_k": 0.31, "at_high_temperature_w_per_m_k": 0.32}, "thermodynamics": {"method": "Our harmonic sums over the same r²SCAN+rVV10 modes of our DFT code, at constant volume.", "known_error": "They weren't checked against measurements. They leave out anharmonicity, expansion, the glass transition and the configurational entropy.", "heat_capacity_j_per_g_k": {"100 K": 0.182, "150 K": 0.207, "200 K": 0.218, "250 K": 0.223, "300 K": 0.227, "400 K": 0.23, "500 K": 0.231, "600 K": 0.232}, "vibrational_entropy_at_300_k_j_per_k_and_mole_of_atoms": 45.2, "zero_point_energy_mev_per_atom": 21.3}, "vibrations": {"method": "Our sums over the same harmonic r²SCAN+rVV10 modes and Allen–Feldman diffusivities of our DFT code, with the cells pooled. A participation ratio is 1 where all atoms share a mode's energy equally.", "known_error": "They weren't checked against measurements. In four cells of various glasses, VASP's wavenumbers agreed within about 5 cm⁻¹ (root mean square). So small a cell describes the lowest band poorly, and overstates a localised mode's participation ratio.", "columns": ["per cent of the modes", "their mean diffusivity in mm²/s", "per cent of the conductivity at 300 K", "their mean participation ratio at Γ"], "by_wavenumber_per_cm": {"0 to 20": [1.8, 0.647, 9.7, 0.33], "20 to 40": [9.2, 0.316, 23.6, 0.43], "40 to 60": [14.6, 0.223, 26.4, 0.48], "60 to 80": [15.5, 0.166, 20.8, 0.49], "80 to 100": [9.0, 0.102, 7.3, 0.33], "100 to 120": [5.8, 0.055, 2.5, 0.22], "120 to 140": [7.5, 0.056, 3.3, 0.23], "140 to 160": [9.6, 0.041, 3.1, 0.21], "160 to 180": [8.1, 0.028, 1.7, 0.16], "180 to 200": [5.8, 0.014, 0.6, 0.1], "200 to 220": [5.3, 0.014, 0.5, 0.08], "220 to 240": [3.4, 0.007, 0.2, 0.06], "240 to 260": [2.7, 0.004, 0.1, 0.05], "260 to 280": [1.2, 0.002, 0.0, 0.04], "280 to 300": [0.4, 0.002, 0.0, 0.04], "300 to 320": [0.1, 0.0, 0.0, 0.03]}}, "run_times": ["r²SCAN+rVV10 relaxation, perturbation theory and Allen–Feldman sums in our DFT code, 6 runs (100 atoms): 800 to 1,128 s each on 16 vCPUs (AMD EPYC)."]}